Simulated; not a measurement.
{"title": "A matched pair for the selective deposition of Mo: MoCl₅, with hexyne as the inhibitor, on TiN(100) and on Al₂O₃", "precursor": "MoCl₅ [molybdenum pentachloride]", "inhibitor": "hexyne [3-hexyne]", "co-reactant": "H₂ [hydrogen]", "series": ["Selective deposition: each precursor, after hexyne [3-hexyne], on two surfaces. The first is bare TiN(100), and the second is amorphous Al₂O₃ with 7.2 OH per nm²", "Selective deposition: MoCl₅ [molybdenum pentachloride], after each inhibitor, on two surfaces. The first is bare TiN(100), and the second is amorphous Al₂O₃ with 7.2 OH per nm²"], "method": "Plane-wave PAW DFT, on periodic slabs. Learned potentials quenched any glass and proposed the poses and paths, and r²SCAN+rVV10 refined the lowest, so it gives the structures, bond lengths and charges. The other functionals' energies are single points on those structures, with hybrids only where the slab has a gap. A lower pose or path may exist, and only a few sorts of first reaction were searched. On a layer those were up to three sorts at what is left of the surface, and one attack on the inhibitor.", "known_errors": "Such calculations failed our test of whether they predict a measured selectivity. A kinetic rule, which we fixed beforehand, turned their energies into a call of growth on one surface, on the other, or with no selectivity. It was right for 22 of 50 published cases (44%), where always saying “no selectivity” is right for 25. Of the 25 selective cases it got 6 and had 3 backwards, and it called 9 of the other 25 selective. Where all the functionals agreed it was right for 19 of 38. On 24 further cases it got 11, as does that same guess. This tests the slabs, the energies and that rule together, and says nothing of any one energy's accuracy. The simpler comparisons of rates that are given here weren't tested themselves, and neither they nor the methods' agreement should be read as a forecast of whether or where a film grows. Each surface is one small, ideal patch, which is taken to stay as it is. A rate is that of the most reactive site that was found, however scarce, so a face with few such sites can seem as reactive as one with many. Steps, grain boundaries, dirt, later reactions, the precursor's decomposition in the gas and the growth of nuclei are left out, so a ratio of first steps' rates isn't a film's selectivity. This method's transition states missed our check against measurements: r²SCAN+rVV10 put 18 of 19, mostly of small molecules on silicon and metals, lower against the gas than experiments do, and was off by 0.38 eV on average (76% of their mean size, or 3.7 decades in a rate at 250 °C), and rev-vdW-DF2 by 0.30 eV (59%). A second check judged r²SCAN+rVV10's mean errors by pass marks that we fixed beforehand. Its measurements are mostly of small molecules, and its desorptions mostly of weakly bound ones, near 200 K. The 55 free-energy barriers to desorption from metals were 22% off, mostly too high, which passes, but is no better than guessing one value for all (rev-vdW-DF2 was 30% off, mostly too low, and misses). Without Au and Ag r²SCAN+rVV10's error is 32%, which would miss. The 31 on bare oxides and graphite were 18% off, which passes (rev-vdW-DF2 was 29% off, and misses). The 20 prefactors of desorption were 1.5 decades off, mostly too high, which only just passes, but is no better than guessing one value for all. The 16 free-energy barriers to a first reaction on metals were 26% off, mostly too low, which misses (rev-vdW-DF2 was 26% off, mostly too low, and misses). The 14 free-energy barriers to a layer's decomposition on metals were 51% off, mostly too high, which misses, and is no better than guessing one value for all (rev-vdW-DF2 was 50% off, and misses). The worst was four times too high, in a perfect layer that left its fragments no free site, and 3 more layers gave no value. The 10 chances that a precursor reacts at a collision were 4.2 decades off, too high in 8, which misses, and is no better than guessing one value for all (rev-vdW-DF2 was 4.0 decades off, too high in 8, and misses). About half of those references are our estimates from the dose that saturates a face, whereas the calculation is for its best site. The 12 chances that H₂ or CH₄ reacts at a collision with a metal were 1.6 decades off, too high in 12, which passes (rev-vdW-DF2 was 1.0 decades off, too high in 10, and passes). The 43 full layers' densities were 27% off, which misses. On metals the outcome was right for 42 of 43 molecules that react on heating, and 18 of 27 that leave whole, which misses. Another 5 of its slowest cases hadn't ended. No rate was checked for a precursor of Mo, Ru or Hf, on a native oxide, or for any precursor on a layer. The Al₂O₃ slab isn't in its lowest form. The values here count from the slab as it was prepared, unless they say otherwise.", "definitions": "Energies are electronic ones, in eV, with no zero-point term. A binding energy, a top and a reaction energy count from the surface and the molecule apart, and are negative where they lie lower. A reaction's top is its highest saddle, or what stands in for one, and its products may lie higher still. Its barrier is that top above the whole molecule's bound state, as it's given. No barrier was searched between that state and the gas or a path's start, so the desorption barrier is taken as the binding's size. A reaction's values are those of the site where its path was followed, and its product may lie lower at another. A table of the fastest reaction's rates takes each method's own fastest at each temperature. But on a layer each reaction's way in from the gas was followed too, and gives the top where it's the harder step. A layer's loss counts from the intact layer, with any co-reactant apart. It's that of one of the better-held molecules, so a weaker one may go sooner, and the last ones later. A method that has no value for it is given r²SCAN+rVV10's in the fates. Those and the uptakes are a freshly dosed layer's, before any co-reactant. A star marks what is bound to the surface, and ·H a molecule or ligand that has taken up a hydrogen.", "rates": {"about": "Rates are by transition-state theory, from each named method's energies on r²SCAN+rVV10's structures, with a value for each temperature. The spread is the range of the methods' logarithms. rev-vdW-DF2 and optB88-vdW are close kin, so their agreement shows little. Gases are ideal, with their translation, rigid rotation, symmetry number and spin. Calculated vibrations are r²SCAN+rVV10's harmonic ones, of the whole molecule and of the surface's light atoms that it engages. A small imaginary one counts as real, and any under 50 cm⁻¹ is raised to that. Estimated vibrations come from a rule of ours, which turns a gas's rigid motions into soft vibrations and is fitted to calculated ones, so their prefactors are only typical ones. On 919 calculated states, most of them outside that fit, it misses the free energy's thermal part by 12% on average (about 13-fold in a rate at 280 °C), and by far more with bulky ligands, so it's shifted to match a like calculated state where there is one. Every site is taken to cover 0.2 nm², to match the calculated one, to ignore its neighbours and to trap each molecule that strikes it while it's empty. Desorption follows from that by detailed balance. “At once” marks a constant over kT/h, about 10¹³ s⁻¹, where this theory fails and no spread is given. A reaction's rate is how fast an unreacted site is converted for good, if that were its only reaction. A product can fall back until its by-product leaves, or until a further step uses it up, which is assumed to take a second. Only the time that a site spends unreacted is counted, so a rate can exceed that step's. A layer's group that leaves as a molecule counts as lost only once it's in the gas. An H atom that splits off an arriving molecule on a metal is assumed not to return. The rate includes the wait for a molecule, so it can't exceed the collisions, and methods that all reach that limit may still differ on the barrier. Tunnelling, other conformers and a weakly bound molecule's free gliding are left out, so the spread isn't the whole error. These are single steps on an ideal face, and not rates of growth.", "celsius": [250, 400, 550], "pressures_Pa": {"precursor": 10, "inhibitor": 100, "co-reactant": 100}}, "surfaces": {"TiN(100)": {"is": "bare TiN(100)", "work_function_eV": {"r²SCAN+rVV10": 2.79}}, "Al₂O₃": {"is": "amorphous Al₂O₃ with 7.2 OH per nm²", "note": "This is one patch of 1.1 nm² of one glass, whose sites differ from each other and from other patches'.", "its_form_here": "These are the values of another form of the surface, 0.15 eV below the prepared one in r²SCAN+rVV10, to which it relaxed once a molecule was taken off.", "slab's_band_edges_from_the_vacuum_eV": {"r²SCAN+rVV10": {"highest_filled": -6.02, "lowest_empty": -1.62}, "HSE06-D3(BJ)": {"highest_filled": -6.81, "lowest_empty": -1.44}}}}, "precursor_on_the_clean_surfaces": {"TiN(100)": {"cell": "1.16 nm², 104 atoms before the gas, 3×3 k-points and 510 eV", "whole_molecule": {"shortest_distances_Å": {"its Cl to the face's Ti": 2.42, "its Mo to the face's N": 2.23}, "its_most_stretched_bond": "Mo–Cl, by 10%", "bader_charge_of_the_bound_molecule_e": -1.43, "binding_energy_eV": {"r²SCAN+rVV10": -6.57, "rev-vdW-DF2": -5.69, "optB88-vdW": -5.89, "spread": "0.88 eV (13%)"}, "vibrations": "calculated", "desorption": {"log10_prefactor_per_second_at_400_C": 18.9, "log10_rate_constant_per_second": {"r²SCAN+rVV10": [-43.1, -29.3, -20.5], "rev-vdW-DF2": [-34.6, -22.7, -15.1], "optB88-vdW": [-36.6, -24.2, -16.4], "spread": [8.5, 6.6, 5.4]}}}, "fastest_reaction_by_r²SCAN+rVV10_at_400_C": {"equation": "MoCl₅ → MoCl₄* + Cl*", "doubts": ["Some of these results are doubtful; see the notes after them."], "sort": "scission of its Mo–Cl bond", "lengths_at_its_top_Å": {"Mo–Cl, parting": 3.46}, "bader_charge_of_the_gas's_atoms_at_its_end_e": -1.78, "top_eV": {"r²SCAN+rVV10": -5.63, "rev-vdW-DF2": -4.83, "optB88-vdW": -5.07, "spread": "0.80 eV (14%)"}, "reaction_energy_eV": {"r²SCAN+rVV10": -6.79, "rev-vdW-DF2": -5.97, "optB88-vdW": -6.19, "spread": "0.82 eV (12%)"}, "vibrations": "calculated", "log10_prefactor_per_second_at_400_C": 12.8, "notes_on_the_results": {"doubts": ["By r²SCAN+rVV10 at 400 °C its product mostly falls back, so its rate rests on the assumed further step, and would be higher if that is quicker."]}}}}, "inhibitor_on_the_clean_surfaces": {"TiN(100)": {"cell": "1.16 nm², 104 atoms before the gas, 3×3 k-points and 510 eV", "whole_molecule": {"shortest_distances_Å": {"its C to the face's Ti": 2.04}, "its_most_stretched_bond": "C–C, by 9%", "bader_charge_of_the_bound_molecule_e": -0.81, "binding_energy_eV": {"r²SCAN+rVV10": -1.14, "rev-vdW-DF2": -0.75, "optB88-vdW": -0.95, "spread": "0.39 eV (34%)"}, "vibrations": "calculated", "desorption": {"log10_prefactor_per_second_at_400_C": 17.6, "log10_rate_constant_per_second": {"r²SCAN+rVV10": [7.4, 9.7, 11.1], "rev-vdW-DF2": [11.1, 12.6, "at once"], "optB88-vdW": [9.1, 11.1, 12.2], "spread": [3.7, 2.9, null]}}}, "fastest_reaction_by_r²SCAN+rVV10_at_400_C": {"equation": "hexyne → C₆H₉* + H*, by C–H scission, on the face's metal atoms", "doubts": ["Some of these results are doubtful; see the notes after them."], "sort": "scission of one of its C–H bonds on the face's metal atoms", "lengths_at_its_top_Å": {"C–H, parting": 1.64}, "bader_charge_of_the_gas's_atoms_at_its_end_e": -1.1, "barrier_eV": {"r²SCAN+rVV10": 1.34, "rev-vdW-DF2": 1.21, "optB88-vdW": 1.23, "spread": "0.13 eV (10%)"}, "top_eV": {"r²SCAN+rVV10": 0.21, "rev-vdW-DF2": 0.46, "optB88-vdW": 0.28, "spread": "0.25 eV (119%)"}, "reaction_energy_eV": {"r²SCAN+rVV10": -0.83, "rev-vdW-DF2": -0.46, "optB88-vdW": -0.69, "spread": "0.37 eV (45%)"}, "vibrations": "calculated", "log10_prefactor_per_second_at_400_C": 13.7, "notes_on_the_results": {"doubts": ["By r²SCAN+rVV10 at 400 °C its H could return within a second, so its rate holds only if that H is carried off.", "Its reaction energy is that of a lower form of the product, to which no way was calculated."]}}, "log10_rate_of_the_fastest_reaction_per_site_per_second": {"r²SCAN+rVV10": [0.0, 0.3, 0.5], "rev-vdW-DF2": [-2.4, -1.6, -1.1], "optB88-vdW": [-0.6, -0.3, 0.0], "spread": [2.4, 1.9, 1.6]}, "other_reactions": [{"equation": "hexyne → C₆H₁₀*, with new covalent bonds", "r²SCAN+rVV10": {"top_eV": -0.08, "reaction_energy_eV": -0.85}, "notes_on_the_results": {"doubts": ["At 400 °C its product mostly falls back."]}}, {"equation": "hexyne → C₆H₉* + H*, by C–H scission, with the H going to the face's N", "r²SCAN+rVV10": {"top_eV": 0.12, "reaction_energy_eV": -0.33}, "notes_on_the_results": {"doubts": ["At 400 °C its product mostly falls back."]}}]}}, "inhibitor_layers": {"TiN(100)": {"form": "a layer of C₆H₉ from hexyne, held by C–Ti bonds (hexyne → C₆H₉* + ½ H₂)", "doubts": ["Some of these results are doubtful; see the notes after them."], "molecules_in_the_cell": 5, "molecules_per_nm2": 2.8, "height_Å": 5.1, "bonds_to_the_face": {"C–Ti": {"for_each_molecule": 2.0, "mean_Å": 2.38}}, "share_of_the_face_hidden_from_above": 0.89, "widest_opening_from_above_Å": 1.5, "widest_opening_with_one_missing_Å": 4.6, "energy_of_adding_the_first_eV": {"r²SCAN+rVV10": -0.92, "rev-vdW-DF2": -0.7, "optB88-vdW": -0.86, "spread": "0.22 eV (24%)"}, "notes_on_the_results": {"doubts": ["The program warned of the cell with 1 molecule (density in vacuum).", "The program warned of the cell with 2 molecules (density in vacuum).", "The program warned of the cell with 3 molecules (density in vacuum).", "The program warned of the cell with 4 molecules (density in vacuum).", "The program warned of the cell with 5 molecules (density in vacuum).", "The program warned of the cell with 6 molecules (density in vacuum).", "The program warned of the layer with a hole (density in vacuum)."]}}, "Al₂O₃": {"no_layer": "No layer was built, since by r²SCAN+rVV10 the whole molecule leaves within a second even at 100 °C, and no reaction that was found would leave a lasting product within an hour at 1 kPa and up to 400 °C."}}, "precursor_on_a_full_layer": {"TiN(100)": {"cell": "1.78 nm², with 235 atoms in the slab and its layer, 2×2 k-points and a cutoff of 510 eV", "whole_molecule": {"shortest_distances_Å": {"its Mo to an inhibitor's C": 2.68, "its Cl to the face's Ti": 2.46}, "height_of_its_Mo_above_the_undisturbed_layer's_highest_heavy_atom_Å": -0.6, "bader_charge_of_the_bound_molecule_e": -1.39, "binding_energy_eV": {"r²SCAN+rVV10": -2.99, "rev-vdW-DF2": -1.98, "optB88-vdW": -2.3, "spread": "1.01 eV (34%)"}, "vibrations": "estimated", "desorption": {"log10_prefactor_per_second_at_400_C": 19.3, "log10_rate_constant_per_second": {"r²SCAN+rVV10": [-8.7, -2.4, 1.5], "rev-vdW-DF2": [1.0, 5.1, 7.7], "optB88-vdW": [-2.1, 2.7, 5.7], "spread": [9.7, 7.5, 6.2]}}}, "reactions": "No attack on the inhibitor was searched, since none of the usual sorts suits it and this precursor. The products of scission of its Mo–Cl bond didn't keep their bonds as DFT relaxed them."}}, "precursor_on_a_layer_with_one_molecule_missing": {"TiN(100)": {"cell": "1.78 nm², with 220 atoms in the slab and its layer, 2×2 k-points and a cutoff of 510 eV", "whole_molecule": {"shortest_distances_Å": {"its Cl to the face's Ti": 2.38}, "height_of_its_Mo_above_the_undisturbed_layer's_highest_heavy_atom_Å": -2.4, "bader_charge_of_the_bound_molecule_e": -1.52, "binding_energy_eV": {"r²SCAN+rVV10": -5.36, "rev-vdW-DF2": -4.52, "optB88-vdW": -4.77, "spread": "0.84 eV (16%)"}, "vibrations": "estimated", "desorption": {"log10_prefactor_per_second_at_400_C": 19.3, "log10_rate_constant_per_second": {"r²SCAN+rVV10": [-31.6, -20.2, -13.0], "rev-vdW-DF2": [-23.5, -13.9, -7.9], "optB88-vdW": [-25.9, -15.8, -9.4], "spread": [8.1, 6.3, 5.1]}}}, "reactions": "No further reaction was searched, since in the learned potential the precursor reacts freely with the face itself. The products of scission of its Mo–Cl bond didn't keep their bonds as DFT relaxed them."}}, "comparison": {"about": "These are calculated steps on ideal slabs, and no forecast of whether or where a film grows, even where the methods agree. A rule that we built on such steps called 22 of 50 published cases of selective deposition rightly (44%), where always saying “no selectivity” gets 25. What follows comes from the same states as the rates above. The precursor's uptake is how often an empty site gains it for at least a second. Where the bound molecule stays that long, every collision is assumed to count, less any that a calculated saddle before that state turns back. Otherwise it's the collisions times the chance of its likeliest reaction that leaves its central atom there. It has a range where a product can fall back or carry that atom off, or where the whole molecule, if it ignored its neighbours, would fill most sites but leaves within a second, as the further step that uses that state up takes a second or no time. Where r²SCAN+rVV10 has a by-product leave within that second, its calculated exit is the further step, and gives no range. By our own criterion the inhibitor stays where a lone molecule takes the layer's form within 100 s at 100 Pa, and then can't return to the gas within a second. A form that loses an H to a metal, or an acidic one to a bare metallic nitride's N or a metal's adsorbed O (whose hop to the metal is assumed), stays instead unless it's over 0.2 eV uphill in free energy, with that H adsorbed or gone as H₂ at 0.1 Pa, and always where we lack the H's energy. The layer is then taken to be complete, unless heat removes one of its molecules, or takes one over the top of a scission on a metal (other than a β hydrogen's), within a second, which may only thin it, and the precursor then has no rate. Nor has it where a form that wouldn't last crosses such a top, or loses one of two fragments other than H, sooner than it returns to the gas. Otherwise, where no form stays the surface is taken to be clean, though a few molecules may still break there, and where only another form does, whose layer wasn't calculated, the precursor has no rate. A layer is full by our own cut-off on what a further molecule gains, and a missing molecule's site is as it was before the inhibitor came. Further bonds, cross-links and reactions of a molecule's leftover ligands are left out, and only a few sorts of loss were searched. A form that has given off a by-product is assumed not to return, though on a hydroxylated oxide it might, by taking a neighbouring OH's proton.", "the_inhibitor's_fate": {"TiN(100)": {"note": "These leave out its decomposition, which has no calculated rate.", "r²SCAN+rVV10": ["stays unless it decomposes", "stays but may not fill its layer", "stays but may not fill its layer"], "rev-vdW-DF2": ["reacts too slowly to stay", "stays but may not fill its layer", "stays only if its by-product can't return"], "optB88-vdW": ["stays unless it decomposes", "stays unless it decomposes", "stays but may not fill its layer"]}, "Al₂O₃": {"r²SCAN+rVV10": ["reacts too slowly to stay", "reacts too slowly to stay", "reacts too slowly to stay"], "rev-vdW-DF2": ["reacts too slowly to stay", "reacts too slowly to stay", "reacts too slowly to stay"], "optB88-vdW": ["reacts too slowly to stay", "reacts too slowly to stay", "reacts too slowly to stay"], "HSE06-D3(BJ)": ["reacts too slowly to stay", "reacts too slowly to stay", "reacts too slowly to stay"], "ωB97M-V": ["reacts too slowly to stay", "reacts too slowly to stay", "reacts too slowly to stay"]}}, "log10_of_the_precursor's_uptake_on_TiN(100)_over_that_on_Al₂O₃": {"without the inhibitor": {"r²SCAN+rVV10": [0.0, 0.0, 0.0], "rev-vdW-DF2": [0.0, 0.0, 0.0], "optB88-vdW": [0.0, 0.0, 0.0], "spread": [0.0, 0.0, 0.0]}}, "at_400_C": {"the inhibitor": "By r²SCAN+rVV10, on TiN(100) the inhibitor stays but may not fill its layer, and on Al₂O₃ it reacts too slowly to stay. On TiN(100) the layer's form lasts only if the H that it loses is carried off. On TiN(100) the full layer's free energy is about 0.2 eV a cell above that of 4 of its 5 molecules, with its by-product at 0.1 Pa, so it may not fill. On TiN(100) no rate is given for the layer's loss by heat or H₂.", "without the inhibitor": "By r²SCAN+rVV10, on TiN(100) the precursor binds by 6.6 eV and stays, and is assumed to be taken up at every collision, which is an upper limit, as any barrier on its way in is left out. On Al₂O₃ the precursor is taken up by reacting (O–H* + MoCl₅ → O–MoCl₄* + HCl), at about 10^4 s⁻¹. On Al₂O₃ part of that reaction's way has no calculated top, so the rate may be too high. Its calculated uptake is within tenfold on the two by all 3 methods. It's over 1 s⁻¹ on both by all 3 methods."}}, "run_times": {"about": "Measured hours of all the calculations that this pair draws on, most of which other records share. A card is a GPU.", "programs": ["dft", "dft", "PET-MAD-S 1.6.0", "simple-dftd3 1.7"], "r²SCAN+rVV10": {"core_hours": 1214.2}, "rev-vdW-DF2": {"core_hours": 83.37}, "optB88-vdW": {"core_hours": 79.41}, "HSE06-D3(BJ)": {"core_hours": 2.18, "card_hours": 0.11}, "ωB97M-V": {"core_hours": 2.21, "card_hours": 0.07}, "searches, and other runs": {"core_hours": 386.94, "card_hours": 0.16}}}